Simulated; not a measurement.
{"formula": "V3Se2S4", "space_group": "P3m1", "property": "relaxed structure and formation energy", "method": {"name": "r²SCAN+rVV10", "program": "dft", "known_error": "On layered crystals in our tests, it missed measured formation enthalpies by 0.08 eV per atom and volumes by 1.9% on average. Its competing phases and elements may have used any of our builds. Put on one zero, their energies agreed within 0.13 meV per atom in nine of ten, but about one magnetic run in fifty ended in another state."}, "notes": ["A learned potential took the relaxation's first steps, and DFT finished it. No distortion of lower symmetry was looked for, except any that an order of spins or orbitals brings, so the crystal may be unstable against one.", "The hull is built from a list of measured and predicted phases of these elements, in the same method. Most of those were relaxed by a learned potential and then loosely by DFT, which in a few left the potential's cell as it was.", "In our tests the cohesive energies of 22 transition metals missed by 0.4 eV per atom on average, and a compound carries its elements' errors in proportion.", "A label such as V1 counts that element's sites, in the structure's order.", "The formation energy is relative to bcc V, trigonal Se and orthorhombic S₈.", "Our list of phases has no other structure of this formula, so none was compared.", "Its gap is called direct or indirect in the zone of the magnetic cell, which is twice as large as the crystal's primitive cell and folds its bands.", "r²SCAN+rVV10 can choose the wrong magnetic order, or give one to a crystal that really has none."], "caution": "Some of these results are doubtful; see the notes after them.", "values": {"formation_energy_eV_per_atom": -0.963, "energy_above_hull_meV_per_atom": 66, "cohesive_energy_eV_per_atom": 4.58, "band_gap_eV": 0.05, "gap_is_direct": true, "least_direct_gap_eV": 0.05, "density_g_per_cm3": 4.23, "volume_Å3_per_atom": 19.13, "magnetic_order": "antiferromagnetic", "kind_of_order_is_decided_in_this_method": false, "net_moment_μB_per_formula_unit": 0.0, "dimensions_of_bonding": 2, "is_polar": true, "nearest_neighbours_Å": {"V–S": 2.37, "V–Se": 2.46}, "neighbours": {"V1": "6 Se at 2.46 Å and 6 V at 3.22 Å [VSe₆ trigonal prism]", "V2 and V3": "6 S at 2.37 Å and 6 V at 3.22 Å [VS₆ trigonal prism]", "Se1 and Se2": "3 V at 2.46 Å", "S1, S2, S3 and S4": "3 V at 2.37 Å"}, "lowest_mixture_of_other_formulas": [{"formula": "V3S4", "space_group": "C2/m", "share_of_atoms": 0.778, "formation_energy_eV_per_atom": -1.323, "structure_is_from": "the Materials Project"}, {"formula": "Se", "share_of_atoms": 0.222}], "energy_above_that_mixture_meV_per_atom": 66}, "structure": {"cell": {"a": 3.225, "c": 19.118}, "sites": [["V", "1a", 0, 0, 0], ["V", "1a", 0, 0, 0.3548], ["V", "1b", "1/3", "2/3", 0.6716], ["Se", "1b", "1/3", "2/3", 0.0843], ["Se", "1b", "1/3", "2/3", 0.9157], ["S", "1a", 0, 0, 0.5948], ["S", "1a", 0, 0, 0.7485], ["S", "1b", "1/3", "2/3", 0.278], ["S", "1b", "1/3", "2/3", 0.4317]], "relaxed_in": "r²SCAN+rVV10", "before_relaxation": {"source": "a calculated one from the Alexandria database", "space_group": "P3m1", "cell": {"a": 3.23, "c": 20.261}, "sites": [["V", "1a", 0, 0, 0], ["V", "1a", 0, 0, 0.3543], ["V", "1b", "1/3", "2/3", 0.6718], ["Se", "1b", "1/3", "2/3", 0.0806], ["Se", "1b", "1/3", "2/3", 0.9195], ["S", "1a", 0, 0, 0.5991], ["S", "1a", 0, 0, 0.7447], ["S", "1b", "1/3", "2/3", 0.2812], ["S", "1b", "1/3", "2/3", 0.427]]}}, "notes_on_the_results": {"notes": ["Through its 6 Se, V1 shares edges with 6 V. Through their 6 S, V2 and V3 each share edges with 6 V.", "The strongest bonds, judged by their lengths, form layers, and the shortest contact between those is S–S at 3.63 Å.", "The magnetic order is undecided, since the lowest states are too close to rank with confidence.", "Calculated moments can open a gap as narrow as this crystal's in one that is really a metal, as r²SCAN's do in TaSe₂, though a real gap may also be wider."]}, "run_times": {"relaxation_and_ground_state": ["The learned potential PET-OMat, first guess at the structure, which DFT may not use (9 atoms): 13 s on 4 vCPUs (AMD EPYC).", "r²SCAN+rVV10 single point, 7 runs (9 atoms): from 18 s (242 k-points, light settings) to 31 s (242 k-points, spin-polarised, light settings) on 4 vCPUs (Intel Xeon), summing to 3.2 min.", "r²SCAN+rVV10 single point, 13 runs (spin-polarised, light settings): from 9 s (18 atoms, 121 k-points) to 64 s (36 atoms, 72 k-points) on 16 vCPUs, summing to 6.7 min.", "r²SCAN+rVV10 relaxation, 6 runs (spin-polarised): from 20 s (9 atoms, 900 k-points, 2 steps) to 77 s (18 atoms, 450 k-points, 4 steps) on 16 vCPUs, summing to 3.6 min.", "r²SCAN+rVV10 single point with band energies, 3 runs (18 atoms, 450 k-points, spin-polarised): from 53 s (bands at 40 k-points) to 74 s (bands at 93 k-points) on 16 vCPUs (Intel Xeon), summing to 3.1 min.", "Together these used 3.8 vCPU-hours."]}}